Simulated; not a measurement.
{"formula": "ZrRu6Ga5", "space_group": "Cmmm", "property": "magnetic moments under pressure", "method": {"name": "r²SCAN, from cells of slightly less and more volume with the shape and atoms relaxed, at 0 K", "program": "dft", "known_error": "In our tests of r²SCAN on three strongly magnetic metals, the net moment's fall with pressure was within 12% of the measured one in two of them, but three times too small in YFe₂, and in 29 crystals whose d ln m/d ln V was 1 or more, another meta-GGA found no magnetic order in half, and typically differed by a factor of two in the rest."}, "caution": "The crystal's structure or ground state is in some doubt; see the notes after the results.", "values": {"log_moment_slope_with_log_volume": null, "hydrostatic_bulk_modulus_GPa": 216}, "structure": {"cell": {"a": 4.316, "b": 12.871, "c": 6.094}, "sites": [["Zr", "2a", 0, 0, 0], ["Ru", "4l", 0, 0.5, 0.2656], ["Ru", "8n", 0, 0.1737, 0.2544], ["Ga", "2d", 0, 0, 0.5], ["Ga", "4i", 0, 0.338, 0], ["Ga", "4j", 0, 0.3353, 0.5]], "relaxed_in": "r²SCAN", "starting_structure": "a calculated one from the Alexandria database"}, "ground_state": {"method": "r²SCAN", "program": "dft", "energy_above_hull_meV_per_atom": 0, "magnetic_order": "ferromagnetic", "kind_of_order_is_decided_in_this_method": false}, "notes_on_the_results": {"notes": ["With 2% less and more volume (steps of 0.02 in ln V), and the shape and atoms relaxed, in the same magnetic order, the pressure changes by +4.55 and −4.10 GPa, which is a bulk modulus of 216 GPa. Each 1% of volume changes a by 0.35%, b by 0.32% and c by 0.33%.", "The moments are too weak for a slope, at 0.000 μB per atom. From the squeezed cell to the stretched one, the integral of the spin density's size is 0.000, 0.000 and 0.061 μB per atom.", "The remaining notes are on the crystal's structure and ground state.", "The magnetic order is undecided, since the lowest states are too close to rank with confidence. DFT often gives a metal weak moments that the real one lacks, so this one's may not be real."]}, "run_times": {"this_property": ["r²SCAN relaxation in a fixed cell, 8 runs (12 atoms, 540 k-points, spin-polarised): from 23 s (2 steps) to 2.9 min (5 steps) on 16 vCPUs, summing to 13 min."]}}